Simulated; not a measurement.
{"formula": "YRhPtSi2", "space_group": "P4/nmm", "property": "relaxed structure and formation energy", "method": {"name": "r²SCAN", "program": "dft", "known_error": "On alloys and other crystals with few anions or none in our tests, it missed measured formation enthalpies by 0.05 eV per atom and volumes by 1.5% on average. Its competing phases and elements may have used one too. Put on one zero, their energies agreed within 0.13 meV per atom in nine of ten, but about one magnetic run in fifty ended in another state."}, "notes": ["A learned potential took the relaxation's first steps, and DFT finished it. No distortion of lower symmetry was looked for, except any that an order of spins or orbitals brings, so the crystal may be unstable against one.", "The values with spin–orbit coupling rest on a further run, with no atom moved. All the others leave it out.", "The hull is built from a list of measured and predicted phases of these elements, in the same method. Most of those were relaxed by a learned potential and then loosely by DFT, which in a few left the potential's cell as it was.", "In our tests the cohesive energies of 22 transition metals missed by 0.4 eV per atom on average, and a compound carries its elements' errors in proportion.", "The states at the Fermi level are averaged over about 0.1 eV.", "A label such as Si1 counts that element's sites, in the structure's order.", "Our list of phases has no other structure of this formula, so none was compared."], "values": {"formation_energy_eV_per_atom": -1.201, "energy_above_hull_meV_per_atom": 0, "cohesive_energy_eV_per_atom": 6.12, "band_gap_eV": 0.0, "states_at_fermi_level_per_eV_per_atom": 0.3, "unenhanced_sommerfeld_coefficient_mJ_per_K2_per_mol_of_atoms": 0.7, "density_g_per_cm3": 8.79, "volume_Å3_per_atom": 16.73, "magnetic_order": "none", "formation_energy_with_spin_orbit_eV_per_atom": -1.199, "band_gap_with_spin_orbit_eV": 0.0, "states_at_fermi_level_with_spin_orbit_per_eV_per_atom": 0.3, "dimensions_of_bonding": 3, "is_polar": false, "nearest_neighbours_Å": {"Rh–Si": 2.41, "Pt–Si": 2.42, "Y–Pt": 3.13}, "neighbours": {"Y": "4 Pt at 3.13 Å, 8 Si (4 at 3.16 and 4 at 3.21 Å) and 4 Rh at 3.23 Å [1 more Si at 3.75 Å]", "Rh": "4 Si at 2.41 Å, 4 Rh at 2.90 Å and 4 Y at 3.23 Å", "Pt": "5 Si at 2.42 Å and 4 Y at 3.13 Å", "Si1": "4 Pt at 2.42 Å, 4 Si at 2.90 Å and 4 Y at 3.21 Å", "Si2": "4 Rh at 2.41 Å, 1 Pt at 2.42 Å and 4 Y at 3.16 Å [1 more Y at 3.75 Å]"}, "shortest_distances_of_other_pairs_Å": {"Pt–Pt": 3.88}, "lowest_mixture_of_other_formulas": [{"formula": "Y2RhPt3Si4", "space_group": "P-4m2", "share_of_atoms": 0.667, "formation_energy_eV_per_atom": -1.186, "structure_is_from": "Alexandria"}, {"formula": "YRh2Si2", "space_group": "I4/mmm", "share_of_atoms": 0.333, "formation_energy_eV_per_atom": -1.194, "structure_is_from": "the Materials Project"}], "energy_above_that_mixture_meV_per_atom": -12}, "structure": {"origin_choice": 2, "cell": {"a": 4.107, "c": 9.921}, "sites": [["Y", "2c", 0.25, 0.25, 0.2517], ["Rh", "2a", 0.75, 0.25, 0], ["Pt", "2c", 0.25, 0.25, 0.6297], ["Si", "2b", 0.75, 0.25, 0.5], ["Si", "2c", 0.25, 0.25, 0.8736]], "relaxed_in": "r²SCAN", "before_relaxation": {"source": "a guess, made by putting other elements into another crystal's structure, and relaxing or resizing it with learned potentials", "space_group": "P4/nmm", "origin_choice": 2, "cell": {"a": 4.104, "c": 9.923}, "sites": [["Y", "2c", 0.25, 0.25, 0.2506], ["Rh", "2a", 0.75, 0.25, 0], ["Pt", "2c", 0.25, 0.25, 0.6304], ["Si", "2b", 0.75, 0.25, 0.5], ["Si", "2c", 0.25, 0.25, 0.8736]]}}, "notes_on_the_results": {"notes": ["The formation energy is relative to hcp Y (ferromagnetic in r²SCAN, unlike the real metal; the moments lower it by about 40 meV per atom), fcc Rh, fcc Pt and diamond Si.", "The relaxed crystal is itself among the listed phases, one built by analogy with a form of YIrPtSi₂.", "No lower state came from starting with parallel or opposed spins."]}, "run_times": {"relaxation_and_ground_state": ["The learned potential PET-MAD, first guess at the structure, which DFT may not use (10 atoms): 13 s on 4 vCPUs (AMD EPYC).", "r²SCAN single point, 10 runs: from 9 s (10 atoms, 64 k-points, spin-polarised) to 31 s (20 atoms, 98 k-points, spin-polarised, light settings) on 4 vCPUs (AMD EPYC), summing to 2.5 min.", "r²SCAN single point, 2 runs (20 atoms, spin-polarised, light settings): 16 s (100 k-points) and 17 s (108 k-points) on 16 vCPUs (AMD EPYC).", "r²SCAN relaxation (10 atoms, 256 k-points, 5 steps): 10 s on 16 vCPUs (AMD EPYC).", "r²SCAN single point with band energies (10 atoms, 256 k-points, bands at 148 k-points): 7 s on 16 vCPUs (AMD EPYC).", "r²SCAN single point with density of states (10 atoms, 147 k-points, 1,176-point k-mesh for the density of states): 18 s on 4 vCPUs (AMD EPYC).", "r²SCAN+SOC single point with density of states (10 atoms, 147 k-points, 1,176-point k-mesh for the density of states): 13 s on 16 vCPUs (AMD EPYC).", "Together these used 29 vCPU-minutes."]}}